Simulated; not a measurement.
{"formula": "Sr2MnSbSe5", "space_group": "Cmc2_1", "property": "band gap", "method": {"name": "HSE06, without phonons or spin–orbit coupling", "program": "dft", "known_error": "In our tests HSE06 left no gap in two magnets that are measured to have one of about 1 eV or more."}, "notes": ["The calculation keeps the crystal's symmetry, so it could miss a gap that needs orbitals or charges to order, or atoms to pair.", "The remaining notes are on the crystal's structure and ground state.", "Without a U, r²SCAN+rVV10 can turn an insulating sulfide or selenide with moments into a metal, as r²SCAN did GaV₄S₈ in our tests, though most such metals had no gap in HSE06 either.", "r²SCAN+rVV10 can give a metal moments that are too large, or that the real one lacks, and can choose the wrong order."], "caution": "The crystal's structure or ground state is in some doubt; see the notes after the results.", "structure": {"cell": {"a": 4.148, "b": 18.08, "c": 12.759}, "sites": [["Sr", "4a", 0, 0.1112, 0], ["Sr", "4a", 0, 0.1264, 0.3562], ["Mn", "4a", 0, 0.4479, 0.2638], ["Sb", "4a", 0, 0.2048, 0.6544], ["Se", "4a", 0, 0.026, 0.6688], ["Se", "4a", 0, 0.2853, 0.0049], ["Se", "4a", 0, 0.3138, 0.3166], ["Se", "4a", 0, 0.3493, 0.676], ["Se", "4a", 0, 0.4912, 0.9311]], "relaxed_in": "r²SCAN+rVV10", "starting_structure": "a calculated one from the Alexandria database"}, "values": {"band_gap_eV": 0.0}, "ground_state": {"method": "r²SCAN+rVV10", "program": "dft", "energy_above_hull_meV_per_atom": 59, "band_gap_eV": 0.0, "band_gap_with_spin_orbit_eV": 0.0, "magnetic_order": "ferromagnetic", "kind_of_order_is_decided_in_this_method": false}, "notes_on_the_results": {"notes": ["It isn't counted as a half-metal in HSE06: the minority spin has a gap of 1.75 eV, but the Fermi level lies at or beyond its lower edge.", "The remaining notes are on the crystal's structure and ground state.", "The magnetic order is undecided, since the lowest states are too close to rank with confidence."]}, "run_times": {"this_property": ["HSE06 single point with band energies, 2 runs (18 atoms, 60 k-points, bands at 12 k-points, spin-polarised): 3.1 to 3.4 min each on 32 vCPUs (AMD EPYC).", "PBEsol+U single point, 2 runs (18 atoms, 10 k-points, spin-polarised): 21 to 24 s each on 4 vCPUs (AMD EPYC).", "PBEsol+U search for the lowest filling of the orbitals (18 atoms, 10 k-points, spin-polarised, light settings): 37 s on 4 vCPUs (AMD EPYC).", "Together these used 3.6 vCPU-hours."]}}